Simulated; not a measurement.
{"formula": "Cs3NaCa2F9", "space_group": "P-3m1", "property": "Bader charges", "method": {"name": "r²SCAN, with Bader's analysis of the density", "program": "our DFT code", "known_error": "In our tests on over 100 crystals, our DFT code's and VASP's mean charges of an element differed by 0.01 e in the median, and by about 0.3 e at most, in perchlorates, where our DFT code's match a calculation with all the electrons."}, "notes": ["Sites are numbered by element in the order of the structure's list, and are given only where an element's atoms differ by 0.05 e or more.", "A Bader charge is not an oxidation state: in a salt it's usually smaller, and in an alloy it also counts how the atoms share the space.", "Our own script averages the atoms' charges, and gives any maximum of the density on a bond between two like atoms of a non-metal or metalloid to those atoms.", "Electrons between the atoms, as in an electride, count as an atom's unless the density has a maximum there.", "The remaining notes are on the crystal's structure and ground state.", "r²SCAN can give a metal moments that are too large, or that the real one lacks, and can choose the wrong order."], "caution": "The crystal's structure or ground state is in some doubt; see the notes after the results.", "values": {"mean_charges_e": {"Cs": 0.92, "Na": 0.9, "Ca": 1.66, "F": -0.77}, "charges_of_unlike_sites_e": {"F1": -0.84, "F2": -0.74}, "mean_basin_volumes_Å3": {"Cs": 33.0, "Na": 8.0, "Ca": 11.3, "F": 16.4}}, "structure": {"cell": {"a": 6.365, "c": 7.907}, "sites": [["Cs", "1a", 0, 0, 0], ["Cs", "2d", "1/3", "2/3", 0.344], ["Na", "1b", 0, 0, 0.5], ["Ca", "2d", "1/3", "2/3", 0.8389], ["F", "3e", 0.5, 0, 0], ["F", "6i", 0.1694, 0.8306, 0.6699]], "relaxed_in": "r²SCAN", "starting_structure": "a calculated one from the Alexandria database"}, "ground_state": {"method": "r²SCAN", "program": "our DFT code", "energy_above_hull_meV_per_atom": 50, "magnetic_order": "ferromagnetic", "kind_of_order_is_decided_in_this_method": false}, "notes_on_the_results": {"notes": ["The remaining notes are on the crystal's structure and ground state.", "The magnetic order is undecided, since the lowest states are too close to rank with confidence.", "The ground state's Fermi level lies less than 0.1 eV below a gap of about 8.0 eV, with 1 hole between them for every 15 atoms. The crystal's carriers and moments are those of holes in its anions' p bands. A functional without exact exchange spreads such holes too far, and so can a hybrid on the same symmetric structure. A real crystal would probably trap them, on single anions or in bonds between two, and not be a magnetic metal."]}, "run_times": {"this_property": ["Our DFT code, r²SCAN single point with Bader charges (15 atoms, 486 k-points, spin-polarised): 66 s on 16 vCPUs (Intel Xeon)."]}}